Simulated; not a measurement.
{"formula": "CoRhSe4", "space_group": "P2_1/c", "property": "magnetic ground state among collinear orders", "method": {"name": "r²SCAN", "program": "dft", "known_error": "On metals of V to Ni other than oxides and halides in our tests, it told rightly whether a magnet has a net moment or is an antiferromagnet in 82 of 96, made strong magnets' net moments 14% too large on average, and gave moments to 13 of 22 that have no magnetic order. Its competing phases and elements may have used any of our builds. Put on one zero, their energies agreed within 0.13 meV per atom in nine of ten, but about one magnetic run in fifty ended in another state."}, "notes": ["The moments are spins alone, and a site's is that within a sphere whose radius is about 0.4 of its atom's shortest bond.", "The polarisation is averaged over about 0.1 eV.", "Moments that are too large can reverse the polarisation's sign, as they do in iron.", "In our tests r²SCAN made most magnetic metals' net moments too large, a few by over half. A weak moment can be several times too large, and even a large one may not be real.", "Without a U, r²SCAN can turn an insulating sulfide or selenide with moments into a metal, as r²SCAN did GaV₄S₈ in our tests, though most such metals had no gap in HSE06 either."], "caution": "Some of these results are doubtful; see the notes after them.", "structure": {"cell": {"a": 6.006, "b": 5.979, "c": 5.978, "beta": 89.88}, "sites": [["Co", "2a", 0, 0, 0], ["Rh", "2d", 0.5, 0, 0.5], ["Se", "4e", 0.1146, 0.1181, 0.6199], ["Se", "4e", 0.3778, 0.6185, 0.6182]], "relaxed_in": "r²SCAN", "starting_structure": "a calculated one from the Alexandria database"}, "values": {"magnetic_order": "ferromagnetic", "kind_of_order_is_decided_in_this_method": true, "net_moment_μB_per_formula_unit": 1.9, "magnetisation_T": 0.21, "site_moments_μB": {"Co": 1.65, "Rh": 0.16}, "spin_polarisation_at_fermi_level_percent": 13, "list_of_orders": [{"order": "parallel spins", "energy_meV_per_magnetic_atom": 0}, {"order": "spins opposed in none of the Co–Co pairs at 4.23 Å and all at 6.01 Å", "energy_meV_per_magnetic_atom": 9.6}, {"order": "spins opposed in 1/4 of the Co–Co pairs at 4.23 Å and none at 6.01 Å", "energy_meV_per_magnetic_atom": 19.0}, {"order": "spins opposed in half of the Co–Co pairs at 4.23 Å and none at 6.01 Å", "energy_meV_per_magnetic_atom": 29}, {"order": "spins opposed in all of the Co–Co pairs at 4.23 Å and none at 6.01 Å", "energy_meV_per_magnetic_atom": 35}]}, "ground_state": {"method": "r²SCAN", "program": "dft", "energy_above_hull_meV_per_atom": 7}, "notes_on_the_results": {"notes": ["By their coarse meshes of k-points, the list's energies can be several meV off.", "This is the lowest state found from 17 collinear starts. The list's distances and energies, per Co, are from rougher runs with fewer k-points, on the structure relaxed from parallel spins. With the two compared states relaxed and with the full k-points, the best other state lies 10.7 meV per Co higher. The list leaves out further states, from +34 up."]}}